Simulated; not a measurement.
{"subject": "A step of wet etching: the Hf–N bond of Hf(NH₂)₃–NHHf(NH₂)₃, attacked in water by H₂O₂, keeping its O–O bond, with 3 further water molecules", "context": "The cluster is a free molecule that stands for one site of a nitrogen-rich nitride of Hf, with no lattice to hold it. A metal starts with at most four neighbours here, fewer than it has in many solids, and so may react far more easily than its film. Its levels include its uptake of water, which is taken to be fast, so they aren't like for like with a nonmetal's. It can take up only the case's own few waters, which it shares with any second metal, so it may still have too few. The etchant is met in peroxide baths. Clusters and etchants are crossed systematically, so this needn't be a workable etch, and one step's rate isn't a film's etch rate.", "cluster_smiles": "[NH2][Hf]([NH2])([NH2])[NH:2][Hf:1]([NH2])([NH2])[NH2]", "etchant_smiles": "[OH:3]O", "numbered_atoms": "1 is the centre, 2 leaves it, and 3 or an atom like it attacks. Protons on N, O, S and halogens are free to move, so the names are of the starting forms.", "total_charge": 0, "method": {"search": "A learned potential (OrbMol-v2), with a correction for the solvent that we fitted to DFT, searched at random for the complexes, intermediates and saddles, with protons passing directly or by way of the other molecules. It kept only paths on which the named etchant breaks the named bond, though a water may bind the centre too, and which leave the cluster's other bonds whole. So an attack by another of the molecules, on another bond or on a capping group may be faster. It also left out structures with a further bridge to a metal, which can be much lower. Most of that search ran on a quicker network that we taught to copy the potential, which then refined the lowest. A second search tried more of the waters on each metal, and other ways of sharing them and their protons, at the minima and saddles of the likelier paths, and a third did so again at those that then seemed to decide the barrier. DFT converged those that seemed clearly lower, and ωB97M-V chose among them. B3LYP-D4 binds each of a metal's ligands about 10 kJ/mol more weakly than ωB97M-V. That, and its liking for H₃O⁺, were then allowed for in choosing those forms, the paths and the side wells. All structures are closed shells, so no path by way of radicals, or of the solid's own electrons and holes, was searched.", "structures_and_vibrations": "B3LYP-D4 in PySCF, in a C-PCM continuum of water with SMD's radii (but at least 2 Å for metals), then converged the lowest candidates, followed each saddle downhill to both its ends by relaxations in short steps, and gave the vibrations, by differences of its forces. Its basis is def2-SVP on H to F, and def2-TZVP on heavier atoms without the main groups' f functions, with diffuse functions on N, chalcogens and halogens. Every structure, vibration and energy here is from DFT or beyond. ", "energies": "Final energies are single points by PySCF, in the def2-TZVPD basis with density fitting, in SMD's continuum of water at 25 °C, with SMD18's radii for Br and I and at least 2 Å for each metal. Elements past Kr have def2's scalar-relativistic core potentials, and there is no other relativity, no spin–orbit coupling and no counterpoise correction. The second continuum is C-PCM, with 1.2 times the van der Waals radii (1.32 Å for H, and at least 2.4 Å for metals) and no surface tensions. The values in a vacuum are on the same structures. There most ions with two or more negative charges don't bind their last electrons, which only the basis holds in. CCSD(T) is a composite estimate of its basis limit in a vacuum, with ωB97M-V's solvation energy added: Hartree–Fock in quadruple zeta, MP2's correlation extrapolated from triple and quadruple zeta (both by PySCF), and Psi4's DLPNO-CCSD(T) less its local MP2 in triple zeta, with its normal cut-offs, but for a tight one on pairs and looser ones on triples. The bases are jun-cc-pV(n+d)Z for H, B to F and Al to Cl, cc-pwCVnZ for the d block, and aug-cc-pwCVnZ less its highest diffuse shell for the heavier p block, with core potentials from Cu on. The d block's outer cores and the heavier p block's d shells are correlated, and other cores are frozen. On 14 small reactions of ours, the local approximation was 0.014 eV (0.6% of their mean size) from canonical CCSD(T) on average, and at most 0.04 eV (3%), and bound every complex a little too weakly.", "charges_and_bond_orders": "Charges, Wiberg's bond orders (both in intrinsic atomic orbitals) and frontier levels are ωB97M-V's in SMD. Atoms are numbered by their lines in that point's own structure, and angles are in degrees.", "free_energies": "A free energy adds to each method's energy the zero-point and thermal terms of a rigid rotor and harmonic oscillator, with Grimme's free-rotor entropy for soft modes, at 1 mol/L. Each state is the lowest arrangement that was found for it, with no symmetry number or entropy of conformers, so values are for one bond. Changes of conformer and of hydrogen bonds, the moves of protons away from an intermediate's centre or within the reactants' and products' complexes, and a metal's uptake of water are all taken to be fast.", "barriers_and_rates": "The barrier is the largest rise in free energy along the path, from the separate reactants, their complex, or any intermediate that is reached before that rise's top. B3LYP-D4, with estimated thermal terms, judges which minima off the path are so reached. But where such a minimum seemed deep enough to raise the barrier, and its way in lay within about 30 kJ/mol of that top, ωB97M-V at 25 °C settles it for all methods. Every method's barrier is along the path that is lowest by ωB97M-V, which needn't be its own lowest. Rates are Eyring's, with no tunnelling or recrossing. The continuum is that of pure water at 25 °C at every temperature, which is a rough stand-in for a hot or concentrated bath, and its own entropy is counted in the energy. Bringing molecules together costs a gas's entropy here, so a barrier from the separate reactants probably grows too fast with temperature, by roughly 15 kJ/mol in 100 K, and these rates give no reliable activation energy."}, "known_errors": "These calculations missed their check against measurements, in every method. On 31 measured rates of molecules in water, ωB97M-V's barriers are 13 kJ/mol (17%) off on average, which is over a hundredfold in rate. It orders 49 of 53 clearly different pairs of molecules' rates rightly, but its differences are about as far off as the measured ones are large. Against 19 etch rates of Si, Ge and their compounds, each taken as one site's barrier, it's 27 kJ/mol (30%) off, and orders only 16 of 21 clear pairs rightly, so it doesn't predict selectivities. Its 22 activation energies are 30 kJ/mol (51%) too low on average. No molecule tested an oxidation, fluoride's attack on Si, or any bond of Si or Ge but Si–O, and nothing tested HfO₂, ZrO₂, a low-k film or any III–V compound but AlN. For metals, ωB97M-V's barriers are 15 kJ/mol (29%) too low on average for eight exchanges on dissolved Al and Ga. Against nine etch rates of metals' oxides they are 44 (54%) too low, and order only 8 of 14 clear pairs rightly. In our own tests, three new searches in place of the one, with an earlier and less thorough way of following them up, moved 102 barriers by 4 kJ/mol (6%) on average, 13 of them by over 10, and by at most 26. Converging and vibrating the structures again in a triple-zeta basis on every atom moved 21 smaller cases' barriers by 1.2 kJ/mol (1.4%) on average, and by at most 4. The forces leave out the grid's response. Adding it, on a finer grid, moved 34 structures' free energies by 0.3 kJ/mol on average (0.4% of a typical barrier), and by at most 3.", "separate_reactants": {"about": "The zero of every level is the cluster alone at 1 mol/L, and the etchant together with its waters at 1 mol/L, each in the continuum. Its metal has taken up no more water there, so the other levels include any that it then binds.", "cluster": {"centre": "Hf6", "centre's_charge": 1.6, "centre's_neighbours": [{"atoms": "Hf6–N5", "group": "NH(Hf), which leaves", "length_ang": 2.068, "bond_order": 0.91, "charge": -1.07, "hydrogen_bonds_accepted": 0}, {"atoms": "Hf6–N7", "group": "NH₂", "length_ang": 2.078, "bond_order": 0.91, "charge": -1.01, "hydrogen_bonds_accepted": 0, "angle_from_the_leaving_atom": 111}, {"atoms": "Hf6–N8", "group": "NH₂", "length_ang": 2.075, "bond_order": 0.92, "charge": -1.01, "hydrogen_bonds_accepted": 0, "angle_from_the_leaving_atom": 110}, {"atoms": "Hf6–N9", "group": "NH₂", "length_ang": 2.07, "bond_order": 0.95, "charge": -1.0, "hydrogen_bonds_accepted": 0, "angle_from_the_leaving_atom": 111}], "highest_filled_eV": -8.891, "lowest_empty_eV": 0.683}, "etchant_with_its_waters": {"molecules": "H₂O₂ + 3 H₂O", "highest_filled_eV": -10.452}}, "mechanism": "binding first: the metal takes a new group, beside its waters or in place of one, and the bond breaks afterwards", "lowest_path_found": [{"point": "the reactants' complex", "molecules": "Hf₂H₂₀N₇O₃⁺ + HO₂⁻", "free_energy_at_25_C_kJ_per_mol": {"ωB97M-V": -327.6, "PBE0-D3(BJ)": -321.3, "r²SCAN-D4": -342.9, "LC-ωPBE-D3(BJ)": -351.1, "ωB97M-V in C-PCM": -292.2}, "energy_without_thermal_terms_by_ωB97M-V_kJ_per_mol": -450.8, "centre": "Hf6", "centre's_charge": 1.61, "centre's_neighbours": [{"atoms": "Hf6–N5", "group": "NH₂(Hf), which leaves", "length_ang": 2.288, "bond_order": 0.46, "charge": -0.96, "hydrogen_bonds_accepted": 0}, {"atoms": "Hf6–N7", "group": "NH₃", "length_ang": 2.342, "bond_order": 0.4, "charge": -0.8, "hydrogen_bonds_accepted": 0, "angle_from_the_leaving_atom": 79}, {"atoms": "Hf6–N8", "group": "NH₂", "length_ang": 2.08, "bond_order": 0.95, "charge": -0.98, "hydrogen_bonds_accepted": 0, "angle_from_the_leaving_atom": 138}, {"atoms": "Hf6–N9", "group": "NH₃", "length_ang": 2.32, "bond_order": 0.41, "charge": -0.82, "hydrogen_bonds_accepted": 0, "angle_from_the_leaving_atom": 82}, {"atoms": "Hf6–O14", "group": "O", "length_ang": 1.862, "bond_order": 1.46, "charge": -0.93, "hydrogen_bonds_accepted": 2, "angle_from_the_leaving_atom": 112}]}, {"point": "saddle 1", "what": "Between the two ends of its descents, Hf6–O11 forms.", "unstable_mode_per_cm": "88i", "that_mode_mostly_changes": ["Hf6–O11"], "free_energy_at_25_C_kJ_per_mol": {"ωB97M-V": -332.2, "PBE0-D3(BJ)": -321.7, "r²SCAN-D4": -349.6, "LC-ωPBE-D3(BJ)": -353.9, "ωB97M-V in C-PCM": -301.7}, "energy_without_thermal_terms_by_ωB97M-V_kJ_per_mol": -456.4, "note": "By ωB97M-V, with the thermal terms, it lies under a neighbouring minimum, and so is no barrier from that side.", "centre": "Hf6", "centre's_charge": 1.54, "centre's_neighbours": [{"atoms": "Hf6–N5", "group": "NH₂(Hf), which leaves", "length_ang": 2.286, "bond_order": 0.48, "charge": -0.95, "hydrogen_bonds_accepted": 0}, {"atoms": "Hf6–N7", "group": "NH₃", "length_ang": 2.395, "bond_order": 0.34, "charge": -0.81, "hydrogen_bonds_accepted": 0, "angle_from_the_leaving_atom": 78}, {"atoms": "Hf6–N8", "group": "NH₃", "length_ang": 2.327, "bond_order": 0.4, "charge": -0.82, "hydrogen_bonds_accepted": 0, "angle_from_the_leaving_atom": 143}, {"atoms": "Hf6–N9", "group": "NH₂", "length_ang": 2.087, "bond_order": 0.93, "charge": -0.99, "hydrogen_bonds_accepted": 0, "angle_from_the_leaving_atom": 96}, {"atoms": "Hf6–O11", "group": "O(O)", "length_ang": 3.39, "bond_order": 0.05, "charge": -0.67, "hydrogen_bonds_accepted": 2, "angle_from_the_leaving_atom": 93}, {"atoms": "Hf6–O14", "group": "O", "length_ang": 1.847, "bond_order": 1.61, "charge": -0.97, "hydrogen_bonds_accepted": 0, "angle_from_the_leaving_atom": 106}]}, {"point": "intermediate 1", "what": "an intermediate with the bond whole, and a new group other than water on the metal", "molecules": "Hf₂H₂₁N₇O₅", "free_energy_at_25_C_kJ_per_mol": {"ωB97M-V": -418.6, "PBE0-D3(BJ)": -393.1, "r²SCAN-D4": -427.4, "LC-ωPBE-D3(BJ)": -434.1, "ωB97M-V in C-PCM": -419.9}, "energy_without_thermal_terms_by_ωB97M-V_kJ_per_mol": -527.6, "centre": "Hf6", "centre's_charge": 1.57, "centre's_neighbours": [{"atoms": "Hf6–N5", "group": "NH₂(Hf), which leaves", "length_ang": 2.255, "bond_order": 0.51, "charge": -0.95, "hydrogen_bonds_accepted": 0}, {"atoms": "Hf6–N7", "group": "NH₃", "length_ang": 2.404, "bond_order": 0.32, "charge": -0.81, "hydrogen_bonds_accepted": 0, "angle_from_the_leaving_atom": 86}, {"atoms": "Hf6–N8", "group": "NH₃", "length_ang": 2.377, "bond_order": 0.35, "charge": -0.79, "hydrogen_bonds_accepted": 0, "angle_from_the_leaving_atom": 162}, {"atoms": "Hf6–N9", "group": "NH₂", "length_ang": 2.105, "bond_order": 0.9, "charge": -0.98, "hydrogen_bonds_accepted": 0, "angle_from_the_leaving_atom": 103}, {"atoms": "Hf6–O10", "group": "O(O)", "length_ang": 2.115, "bond_order": 0.56, "charge": -0.56, "hydrogen_bonds_accepted": 0, "angle_from_the_leaving_atom": 90}, {"atoms": "Hf6–O11", "group": "OH(O)", "length_ang": 2.246, "bond_order": 0.35, "charge": -0.44, "hydrogen_bonds_accepted": 0, "angle_from_the_leaving_atom": 89}, {"atoms": "Hf6–O14", "group": "OH", "length_ang": 2.074, "bond_order": 0.74, "charge": -0.91, "hydrogen_bonds_accepted": 0, "angle_from_the_leaving_atom": 94}], "imaginary_modes_counted_as_real_per_cm": ["26i"]}, {"point": "saddle 2", "what": "Between the two ends of its descents, Hf6–O11 goes from 2.31 to 2.16 Å and H34 moves from O11 to O12.", "unstable_mode_per_cm": "654i", "that_mode_mostly_changes": ["O12–H34", "O11–H34"], "free_energy_at_25_C_kJ_per_mol": {"ωB97M-V": -417.5, "PBE0-D3(BJ)": -397.3, "r²SCAN-D4": -434.8, "LC-ωPBE-D3(BJ)": -438.1, "ωB97M-V in C-PCM": -403.2}, "energy_without_thermal_terms_by_ωB97M-V_kJ_per_mol": -519.8, "centre": "Hf6", "centre's_charge": 1.48, "centre's_neighbours": [{"atoms": "Hf6–N5", "group": "NH₂(Hf), which leaves", "length_ang": 2.353, "bond_order": 0.41, "charge": -0.94, "hydrogen_bonds_accepted": 0}, {"atoms": "Hf6–N7", "group": "NH₃", "length_ang": 2.428, "bond_order": 0.32, "charge": -0.78, "hydrogen_bonds_accepted": 0, "angle_from_the_leaving_atom": 171}, {"atoms": "Hf6–N8", "group": "NH₂", "length_ang": 2.164, "bond_order": 0.73, "charge": -1.05, "hydrogen_bonds_accepted": 0, "angle_from_the_leaving_atom": 88}, {"atoms": "Hf6–N9", "group": "NH₃", "length_ang": 2.528, "bond_order": 0.24, "charge": -0.81, "hydrogen_bonds_accepted": 0, "angle_from_the_leaving_atom": 97}, {"atoms": "Hf6–O10", "group": "O(O)", "length_ang": 2.161, "bond_order": 0.49, "charge": -0.61, "hydrogen_bonds_accepted": 0, "angle_from_the_leaving_atom": 114}, {"atoms": "Hf6–O11", "group": "OH(O)", "length_ang": 2.255, "bond_order": 0.34, "charge": -0.5, "hydrogen_bonds_accepted": 0, "angle_from_the_leaving_atom": 77}, {"atoms": "Hf6–O14", "group": "O", "length_ang": 1.905, "bond_order": 1.34, "charge": -1.03, "hydrogen_bonds_accepted": 1, "angle_from_the_leaving_atom": 91}], "other_changing_bonds": [{"atoms": "O11–H34", "length_ang": 1.165, "bond_order": 0.46}, {"atoms": "O12–H34", "length_ang": 1.26, "bond_order": 0.37}], "other_imaginary_modes_counted_as_real_per_cm": ["6i"]}, {"point": "intermediate 2", "what": "an intermediate with the bond whole, and a new group other than water on the metal", "molecules": "Hf₂H₂₁N₇O₅", "free_energy_at_25_C_kJ_per_mol": {"ωB97M-V": -483.7, "PBE0-D3(BJ)": -459.4, "r²SCAN-D4": -491.5, "LC-ωPBE-D3(BJ)": -505.2, "ωB97M-V in C-PCM": -464.5}, "energy_without_thermal_terms_by_ωB97M-V_kJ_per_mol": -600.4, "centre": "Hf6", "centre's_charge": 1.56, "centre's_neighbours": [{"atoms": "Hf6–N5", "group": "NH₂(Hf), which leaves", "length_ang": 2.319, "bond_order": 0.42, "charge": -0.96, "hydrogen_bonds_accepted": 0}, {"atoms": "Hf6–N7", "group": "NH₃", "length_ang": 2.438, "bond_order": 0.31, "charge": -0.79, "hydrogen_bonds_accepted": 0, "angle_from_the_leaving_atom": 80}, {"atoms": "Hf6–N8", "group": "NH₃", "length_ang": 2.434, "bond_order": 0.32, "charge": -0.79, "hydrogen_bonds_accepted": 0, "angle_from_the_leaving_atom": 81}, {"atoms": "Hf6–N9", "group": "NH₂", "length_ang": 2.141, "bond_order": 0.76, "charge": -1.0, "hydrogen_bonds_accepted": 1, "angle_from_the_leaving_atom": 95}, {"atoms": "Hf6–O10", "group": "O(O)", "length_ang": 2.084, "bond_order": 0.6, "charge": -0.56, "hydrogen_bonds_accepted": 1, "angle_from_the_leaving_atom": 99}, {"atoms": "Hf6–O11", "group": "O(O)", "length_ang": 2.084, "bond_order": 0.62, "charge": -0.6, "hydrogen_bonds_accepted": 0, "angle_from_the_leaving_atom": 88}, {"atoms": "Hf6–O14", "group": "OH", "length_ang": 2.067, "bond_order": 0.74, "charge": -0.91, "hydrogen_bonds_accepted": 0, "angle_from_the_leaving_atom": 159}]}, {"point": "saddle 3", "what": "Between the two ends of its descents, Hf6–N5 breaks.", "unstable_mode_per_cm": "69i", "that_mode_mostly_changes": ["N5–Hf6"], "free_energy_at_25_C_kJ_per_mol": {"ωB97M-V": -438.4, "PBE0-D3(BJ)": -418.5, "r²SCAN-D4": -452.5, "LC-ωPBE-D3(BJ)": -455.4, "ωB97M-V in C-PCM": -428.1}, "energy_without_thermal_terms_by_ωB97M-V_kJ_per_mol": -549.6, "note": "By ωB97M-V, with the thermal terms, it lies under a neighbouring minimum, and so is no barrier from that side.", "centre": "Hf6", "centre's_charge": 1.6, "centre's_neighbours": [{"atoms": "Hf6–N5", "group": "NH₂(Hf), which leaves", "length_ang": 3.248, "bond_order": 0.08, "charge": -0.99, "hydrogen_bonds_accepted": 0}, {"atoms": "Hf6–N7", "group": "NH₃", "length_ang": 2.359, "bond_order": 0.36, "charge": -0.78, "hydrogen_bonds_accepted": 0, "angle_from_the_leaving_atom": 72}, {"atoms": "Hf6–N8", "group": "NH₃", "length_ang": 2.339, "bond_order": 0.39, "charge": -0.8, "hydrogen_bonds_accepted": 0, "angle_from_the_leaving_atom": 81}, {"atoms": "Hf6–N9", "group": "NH₂", "length_ang": 2.13, "bond_order": 0.74, "charge": -1.05, "hydrogen_bonds_accepted": 0, "angle_from_the_leaving_atom": 69}, {"atoms": "Hf6–O10", "group": "O(O)", "length_ang": 2.054, "bond_order": 0.67, "charge": -0.58, "hydrogen_bonds_accepted": 0, "angle_from_the_leaving_atom": 163}, {"atoms": "Hf6–O11", "group": "O(O)", "length_ang": 2.054, "bond_order": 0.68, "charge": -0.58, "hydrogen_bonds_accepted": 0, "angle_from_the_leaving_atom": 154}, {"atoms": "Hf6–O14", "group": "OH", "length_ang": 2.023, "bond_order": 0.81, "charge": -0.91, "hydrogen_bonds_accepted": 0, "angle_from_the_leaving_atom": 75}]}, {"point": "the products' complex", "molecules": "HfH₁₂N₄O₂ + HfH₉N₃O₃", "free_energy_at_25_C_kJ_per_mol": {"ωB97M-V": -435.7, "PBE0-D3(BJ)": -424.8, "r²SCAN-D4": -458.8, "LC-ωPBE-D3(BJ)": -457.5, "ωB97M-V in C-PCM": -395.6}, "energy_without_thermal_terms_by_ωB97M-V_kJ_per_mol": -561.5, "centre": "Hf6", "centre's_charge": 1.55, "centre's_neighbours": [{"atoms": "Hf6–N5", "group": "NH₂(Hf), which leaves", "length_ang": 4.246, "bond_order": 0, "charge": -1.0, "hydrogen_bonds_accepted": 1}, {"atoms": "Hf6–N7", "group": "NH₃", "length_ang": 2.362, "bond_order": 0.37, "charge": -0.79, "hydrogen_bonds_accepted": 0}, {"atoms": "Hf6–N8", "group": "NH₃", "length_ang": 2.366, "bond_order": 0.37, "charge": -0.78, "hydrogen_bonds_accepted": 0}, {"atoms": "Hf6–N9", "group": "NH₃", "length_ang": 2.353, "bond_order": 0.37, "charge": -0.82, "hydrogen_bonds_accepted": 0}, {"atoms": "Hf6–O10", "group": "O(O)", "length_ang": 2.086, "bond_order": 0.59, "charge": -0.58, "hydrogen_bonds_accepted": 1}, {"atoms": "Hf6–O11", "group": "O(O)", "length_ang": 2.092, "bond_order": 0.58, "charge": -0.58, "hydrogen_bonds_accepted": 1}, {"atoms": "Hf6–O14", "group": "O", "length_ang": 1.862, "bond_order": 1.53, "charge": -1.01, "hydrogen_bonds_accepted": 0}]}], "barrier": {"at_25_C_kJ_per_mol": {"ωB97M-V": 52.5, "PBE0-D3(BJ)": 48.8, "r²SCAN-D4": 49.8, "LC-ωPBE-D3(BJ)": 56.6, "ωB97M-V in C-PCM": 69.0}, "range_over_the_methods_kJ_per_mol": 20.2, "that_range_as_percent_of_ωB97M-V's_barrier": 38, "by_ωB97M-V_it_runs": "from intermediate 3, a side well that is reached more easily than that top, to the products' complex", "its_parts_by_ωB97M-V_kJ_per_mol": {"energy_in_a_vacuum": 83.2, "the_continuum": -29.7, "zero_point_energy": 1.0, "thermal_enthalpy": -0.3, "minus_T_times_entropy": -1.7}, "the_same_rise_by_the_structures'_B3LYP-D4_kJ_per_mol": 39.2}, "rates": [{"celsius": 25, "barrier_by_ωB97M-V_kJ_per_mol": 52.5, "log10_of_the_rate_per_second_with_1_mol_per_L_of_etchant": {"ωB97M-V": 3.6, "PBE0-D3(BJ)": 4.2, "r²SCAN-D4": 4.1, "LC-ωPBE-D3(BJ)": 2.9, "ωB97M-V in C-PCM": 0.7}}, {"celsius": 80, "barrier_by_ωB97M-V_kJ_per_mol": 52.3, "log10_of_the_rate_per_second_with_1_mol_per_L_of_etchant": {"ωB97M-V": 5.1, "PBE0-D3(BJ)": 5.7, "r²SCAN-D4": 5.6, "LC-ωPBE-D3(BJ)": 4.6, "ωB97M-V in C-PCM": 2.6}}], "another_path": {"mechanism": "binding first: the metal takes a new group, beside its waters or in place of one, and the bond breaks afterwards", "points": ["the reactants' complex", "saddle 1", "intermediate 1", "saddle 2", "intermediate 2", {"point": "saddle 4", "what": "Between the two ends of its descents, H22 moves from O13 to N7.", "unstable_mode_per_cm": "1138i", "that_mode_mostly_changes": ["N7–H22", "O13–H22"], "free_energy_at_25_C_kJ_per_mol": {"ωB97M-V": -471.6, "PBE0-D3(BJ)": -455.3, "r²SCAN-D4": -493.6, "LC-ωPBE-D3(BJ)": -497.2, "ωB97M-V in C-PCM": -446.4}, "energy_without_thermal_terms_by_ωB97M-V_kJ_per_mol": -580.8, "centre": "Hf6", "centre's_charge": 1.6, "centre's_neighbours": [{"atoms": "Hf6–N5", "group": "NH₂(Hf), which leaves", "length_ang": 2.297, "bond_order": 0.46, "charge": -0.94, "hydrogen_bonds_accepted": 0}, {"atoms": "Hf6–N7", "group": "NH₂", "length_ang": 2.258, "bond_order": 0.49, "charge": -0.94, "hydrogen_bonds_accepted": 1, "angle_from_the_leaving_atom": 96}, {"atoms": "Hf6–N8", "group": "NH₃", "length_ang": 2.397, "bond_order": 0.34, "charge": -0.78, "hydrogen_bonds_accepted": 0, "angle_from_the_leaving_atom": 156}, {"atoms": "Hf6–N9", "group": "NH₃", "length_ang": 2.409, "bond_order": 0.34, "charge": -0.81, "hydrogen_bonds_accepted": 0, "angle_from_the_leaving_atom": 78}, {"atoms": "Hf6–O10", "group": "O(O)", "length_ang": 2.061, "bond_order": 0.67, "charge": -0.58, "hydrogen_bonds_accepted": 0, "angle_from_the_leaving_atom": 81}, {"atoms": "Hf6–O11", "group": "O(O)", "length_ang": 2.075, "bond_order": 0.64, "charge": -0.59, "hydrogen_bonds_accepted": 0, "angle_from_the_leaving_atom": 124}, {"atoms": "Hf6–O14", "group": "OH", "length_ang": 2.053, "bond_order": 0.77, "charge": -0.9, "hydrogen_bonds_accepted": 0, "angle_from_the_leaving_atom": 91}], "other_changing_bonds": [{"atoms": "N7–H22", "length_ang": 1.329, "bond_order": 0.41}, {"atoms": "O13–H22", "length_ang": 1.196, "bond_order": 0.44}]}, {"point": "intermediate 3", "what": "an intermediate with the bond whole, and a new group other than water on the metal", "molecules": "Hf₂H₂₁N₇O₅", "free_energy_at_25_C_kJ_per_mol": {"ωB97M-V": -488.2, "PBE0-D3(BJ)": -467.3, "r²SCAN-D4": -502.3, "LC-ωPBE-D3(BJ)": -512.0, "ωB97M-V in C-PCM": -451.9}, "energy_without_thermal_terms_by_ωB97M-V_kJ_per_mol": -614.9, "centre": "Hf6", "centre's_charge": 1.48, "centre's_neighbours": [{"atoms": "Hf6–N5", "group": "NH₂(Hf), which leaves", "length_ang": 2.322, "bond_order": 0.43, "charge": -0.95, "hydrogen_bonds_accepted": 0}, {"atoms": "Hf6–N7", "group": "NH₃", "length_ang": 2.518, "bond_order": 0.24, "charge": -0.82, "hydrogen_bonds_accepted": 0, "angle_from_the_leaving_atom": 83}, {"atoms": "Hf6–N8", "group": "NH₃", "length_ang": 2.393, "bond_order": 0.35, "charge": -0.78, "hydrogen_bonds_accepted": 0, "angle_from_the_leaving_atom": 152}, {"atoms": "Hf6–N9", "group": "NH₃", "length_ang": 2.422, "bond_order": 0.33, "charge": -0.8, "hydrogen_bonds_accepted": 0, "angle_from_the_leaving_atom": 79}, {"atoms": "Hf6–O10", "group": "O(O)", "length_ang": 2.097, "bond_order": 0.59, "charge": -0.62, "hydrogen_bonds_accepted": 0, "angle_from_the_leaving_atom": 82}, {"atoms": "Hf6–O11", "group": "O(O)", "length_ang": 2.094, "bond_order": 0.61, "charge": -0.61, "hydrogen_bonds_accepted": 0, "angle_from_the_leaving_atom": 123}, {"atoms": "Hf6–O14", "group": "O", "length_ang": 1.903, "bond_order": 1.33, "charge": -1.04, "hydrogen_bonds_accepted": 1, "angle_from_the_leaving_atom": 98}]}, {"point": "held point 1", "what": "No lower saddle was found for this part, in which Hf6–N5 breaks. In its place this is the structure relaxed with N5–Hf6 held apart, from which DFT falls to the bonded side when it's let go.", "force_left_on_that_bond_eV_per_ang": 0.07, "free_energy_at_25_C_kJ_per_mol": {"ωB97M-V": -431.8, "PBE0-D3(BJ)": -419.2, "r²SCAN-D4": -452.4, "LC-ωPBE-D3(BJ)": -452.4, "ωB97M-V in C-PCM": -395.1}, "energy_without_thermal_terms_by_ωB97M-V_kJ_per_mol": -555.7, "centre": "Hf6", "centre's_charge": 1.55, "centre's_neighbours": [{"atoms": "Hf6–N5", "group": "NH₂(Hf), which leaves", "length_ang": 3.838, "bond_order": 0, "charge": -1.0, "hydrogen_bonds_accepted": 0}, {"atoms": "Hf6–N7", "group": "NH₃", "length_ang": 2.37, "bond_order": 0.36, "charge": -0.81, "hydrogen_bonds_accepted": 0, "angle_from_the_leaving_atom": 66}, {"atoms": "Hf6–N8", "group": "NH₃", "length_ang": 2.367, "bond_order": 0.36, "charge": -0.79, "hydrogen_bonds_accepted": 0, "angle_from_the_leaving_atom": 77}, {"atoms": "Hf6–N9", "group": "NH₃", "length_ang": 2.358, "bond_order": 0.38, "charge": -0.8, "hydrogen_bonds_accepted": 0, "angle_from_the_leaving_atom": 91}, {"atoms": "Hf6–O10", "group": "O(O)", "length_ang": 2.084, "bond_order": 0.59, "charge": -0.58, "hydrogen_bonds_accepted": 1, "angle_from_the_leaving_atom": 75}, {"atoms": "Hf6–O11", "group": "O(O)", "length_ang": 2.082, "bond_order": 0.61, "charge": -0.6, "hydrogen_bonds_accepted": 0, "angle_from_the_leaving_atom": 69}, {"atoms": "Hf6–O14", "group": "O", "length_ang": 1.863, "bond_order": 1.52, "charge": -1.02, "hydrogen_bonds_accepted": 0, "angle_from_the_leaving_atom": 172}]}, "the products' complex"], "barrier_at_25_C_kJ_per_mol": {"ωB97M-V": 56.4, "PBE0-D3(BJ)": 48.2, "r²SCAN-D4": 49.9, "LC-ωPBE-D3(BJ)": 59.5, "ωB97M-V in C-PCM": 69.5}}, "net_reaction": {"about": "That bond's reaction with the neutral reagent, between separate molecules in the continuum with no explicit water, each at 1 mol/L but for water, which is pure. Against eight measured equilibria, ωB97M-V's net reactions are 28 kJ/mol (109%) too favourable for the four in which HF replaces a borate's OH, and 6 (47%) off on average for the rest.", "smiles": "OO + [NH2][Hf]([NH2])([NH2])[NH][Hf]([NH2])([NH2])[NH2] >> [NH2][Hf]([NH2])([NH2])[NH2] + [NH2][Hf]([NH2])([NH2])[O]O", "free_energy_at_25_C_kJ_per_mol": {"ωB97M-V": -63.6, "PBE0-D3(BJ)": -57.7, "r²SCAN-D4": -68.6, "LC-ωPBE-D3(BJ)": -60.4, "CCSD(T)": -64.0, "ωB97M-V in C-PCM": -62.5}, "energy_without_thermal_terms_by_ωB97M-V_kJ_per_mol": -60.2}, "other_saddles_or_held_points": {"about": "These are the structures' own B3LYP-D4 energies, with no thermal terms, above the reactants' complex. None is on the paths above.", "list": [{"between": ["an intermediate with the bond whole, and a new group other than water on the metal", "an intermediate with the bond whole, and a new group other than water on the metal"], "is_a_saddle": true, "energy_kJ_per_mol": -74.0, "changing_bonds_ang": ["N–H 1.39", "O–H 1.16"]}, {"between": ["an intermediate with the bond whole, and a new group other than water on the metal", "an intermediate with the bond whole, and a new group other than water on the metal"], "is_a_saddle": true, "energy_kJ_per_mol": -42.0, "changing_bonds_ang": ["Hf–O 2.26", "O–H 1.12", "O–H 1.32"]}, {"between": ["intermediate 2", "an intermediate with the bond whole, and a new group other than water on the metal"], "is_a_saddle": true, "energy_kJ_per_mol": -35.0, "changing_bonds_ang": ["N–H 1.28", "N–H 1.34"]}, {"between": ["intermediate 1", "an intermediate with the bond whole, and a new group other than water on the metal"], "is_a_saddle": true, "energy_kJ_per_mol": -26.9, "changing_bonds_ang": ["N–H 1.33", "O–H 1.20"]}, {"between": ["the products' complex", "an intermediate with the bond whole, and a new group other than water on the metal"], "is_a_saddle": true, "energy_kJ_per_mol": -23.1, "changing_bonds_ang": ["N–Hf 3.24"]}, {"between": ["intermediate 2", "an intermediate with the bond whole, and a new group other than water on the metal"], "is_a_saddle": true, "energy_kJ_per_mol": -22.7, "changing_bonds_ang": ["N–H 1.34", "N–H 1.31"]}, {"between": ["intermediate 1", "an intermediate with the bond whole, and a new group other than water on the metal"], "is_a_saddle": true, "energy_kJ_per_mol": -9.3, "changing_bonds_ang": ["O–H 1.22", "O–H 1.19"]}, {"between": ["intermediate 1", "an intermediate with the bond whole, and a new group other than water on the metal"], "is_a_saddle": true, "energy_kJ_per_mol": -5.4, "changing_bonds_ang": ["N–H 1.30", "O–H 1.22"]}, {"between": ["the reactants' complex", "an intermediate with the bond whole, and a new group other than water on the metal"], "is_a_saddle": true, "energy_kJ_per_mol": 22.6, "changing_bonds_ang": ["Hf–O 3.45"]}, {"between": ["an intermediate with the bond whole, and a new group other than water on the metal", "an intermediate with the bond whole, and a new group other than water on the metal"], "is_a_saddle": true, "energy_kJ_per_mol": 22.6, "changing_bonds_ang": ["N–H 1.30", "N–H 1.32"]}, {"between": ["intermediate 1", "an intermediate with the bond whole, and a new group other than water on the metal"], "is_a_saddle": true, "energy_kJ_per_mol": 23.6, "changing_bonds_ang": ["N–H 1.34", "O–H 1.18"]}, {"between": ["the reactants' complex", "an intermediate with the bond whole, and a new group other than water on the metal"], "is_a_saddle": true, "energy_kJ_per_mol": 50.9, "changing_bonds_ang": ["Hf–O 3.06"]}]}, "starts_in_the_search": 7795, "doubts": ["Some of these results are doubtful; see the notes after them."], "series": ["M(NH₂)₃–NHM(NH₂)₃, in which what changes is the element M", "Hf(NH₂)₃–NHHf(NH₂)₃ with each etchant"], "structures_ang": {"the separate cluster": ["N -1.636 -1.747 -0.387", "Hf -1.432 -0.371 1.144", "N -0.614 -1.346 2.783", "N -3.282 0.423 1.657", "N -0.098 1.051 0.463", "Hf 1.358 0.716 -0.966", "N 2.168 -1.188 -0.769", "N 0.540 0.934 -2.861", "N 2.884 2.105 -0.796", "H -1.476 -2.754 -0.355", "H -1.847 -1.484 -1.351", "H 0.381 -1.440 2.992", "H -1.143 -1.744 3.560", "H -3.407 1.201 2.308", "H -4.195 0.182 1.270", "H -0.136 1.984 0.888", "H 3.156 -1.442 -0.781", "H 1.620 -2.030 -0.587", "H 0.810 0.411 -3.695", "H -0.271 1.509 -3.093", "H 3.250 2.737 -1.508", "H 3.370 2.293 0.083"], "the reactants' complex": ["N -1.217 -2.142 0.510", "Hf -0.066 -0.465 1.900", "N 1.641 -1.213 0.405", "N 0.842 -2.358 3.028", "N -1.048 0.912 0.390", "Hf 0.091 1.726 -1.420", "N 1.271 2.710 0.348", "N 0.117 3.447 -2.588", "N -1.616 0.651 -2.565", "O 0.539 -1.881 -2.854", "O -0.831 -1.992 -2.311", "O 1.078 0.853 2.590", "O -1.633 -0.613 3.202", "O 1.422 0.557 -1.992", "H -1.010 -2.079 -0.515", "H -1.013 -3.107 0.783", "H 1.649 -0.626 -0.448", "H 2.567 -1.124 0.829", "H 0.615 -2.320 4.026", "H 0.473 -3.251 2.688", "H 1.861 -2.428 2.967", "H 0.851 3.593 0.652", "H 0.848 -0.991 -2.532", "H -0.486 4.262 -2.463", "H -1.935 0.494 0.094", "H -2.565 0.831 -2.226", "H -1.427 -0.388 -2.485", "H -1.617 0.882 -3.562", "H 1.556 -2.182 0.090", "H 1.310 2.090 1.185", "H -1.680 -0.103 4.021", "H 2.234 2.930 0.080", "H 0.734 3.636 -3.379", "H -1.324 1.731 0.947", "H -2.232 -2.040 0.605"], "saddle 1": ["N 0.526 3.279 -0.498", "Hf -0.580 1.128 -0.537", "N -1.770 2.266 1.348", "N -2.030 2.478 -1.831", "N 0.852 0.518 1.101", "Hf 1.225 -1.719 1.381", "N 2.424 -1.250 -0.638", "N 1.147 -3.772 0.287", "N -0.553 -2.110 2.402", "O -0.330 -2.126 -2.441", "O -0.885 -2.549 -1.141", "O -1.953 -0.310 -0.248", "O 0.453 0.434 -1.956", "O 2.540 -1.861 2.670", "H -0.043 4.055 -0.148", "H 0.835 3.552 -1.436", "H -0.046 -1.183 -2.272", "H -1.267 3.038 1.794", "H -2.481 3.243 -1.320", "H -1.550 2.908 -2.627", "H -2.788 1.913 -2.226", "H 1.825 -0.641 -1.230", "H -1.629 -1.206 -0.591", "H 0.845 -4.557 0.868", "H 1.757 0.971 0.930", "H -0.647 -2.380 3.382", "H -1.951 1.581 2.087", "H -1.488 -2.089 1.992", "H -2.686 2.641 1.084", "H 3.279 -0.724 -0.438", "H 0.375 -3.544 -0.389", "H 2.707 -2.048 -1.211", "H 1.968 -4.080 -0.238", "H 0.548 0.881 2.010", "H 1.370 3.262 0.082"], "intermediate 1": ["N 3.150 -0.826 2.555", "Hf 1.067 -0.917 1.386", "N 0.753 -2.880 2.120", "N 2.403 -2.283 -0.288", "N -0.519 -0.919 -0.259", "Hf -1.530 0.864 -1.200", "N -1.667 1.741 1.035", "N -2.277 3.079 -1.632", "N -2.131 0.125 -3.076", "O 0.231 1.271 -2.300", "O 0.410 1.984 -1.025", "O 2.041 0.674 0.283", "O 0.074 0.057 2.657", "O -3.425 0.267 -0.606", "H 3.501 0.131 2.648", "H 3.066 -1.202 3.503", "H 2.874 0.544 -0.188", "H 1.155 -3.748 1.766", "H 3.298 -2.616 0.080", "H 2.623 -1.763 -1.142", "H 1.893 -3.119 -0.586", "H -2.622 1.728 1.399", "H -1.332 2.703 1.127", "H -3.033 -0.290 -3.311", "H -1.275 -1.505 0.111", "H -1.573 0.166 -3.930", "H -2.131 3.337 -2.611", "H 0.226 -3.110 2.963", "H -3.278 3.192 -1.450", "H 1.154 1.425 -0.488", "H -0.145 -1.462 -1.045", "H -1.083 1.164 1.676", "H -1.797 3.788 -1.070", "H -3.992 -0.239 -1.203", "H 3.894 -1.362 2.100"], "saddle 2": ["N -1.716 -0.845 3.820", "Hf -0.261 -0.176 2.071", "N -1.905 -1.353 0.894", "N 0.579 -2.485 2.399", "N 0.885 -0.290 0.177", "Hf 0.032 0.752 -1.753", "N -0.640 1.565 -3.940", "N 1.190 -0.644 -2.933", "N 2.110 2.075 -2.321", "O -0.773 2.725 -1.392", "O 0.092 2.422 -0.238", "O -1.037 1.544 1.707", "O 1.173 0.301 3.422", "O -1.568 -0.274 -1.629", "H -2.642 -0.415 3.724", "H -1.875 -1.856 3.874", "H -2.856 -1.140 1.207", "H -1.833 -2.373 0.878", "H 1.729 -0.305 3.930", "H 1.601 -2.486 2.329", "H 0.361 -2.883 3.317", "H -1.433 2.211 -3.906", "H -0.909 0.791 -4.549", "H 0.845 -1.557 -3.233", "H 1.099 -1.247 -0.114", "H 1.979 3.077 -2.166", "H 2.434 1.966 -3.285", "H -1.829 -1.008 -0.104", "H 2.011 -0.433 -3.501", "H 2.892 1.794 -1.724", "H 1.804 0.139 0.338", "H 0.115 2.060 -4.423", "H 0.250 -3.167 1.710", "H -0.541 2.071 0.675", "H -1.360 -0.559 4.737"], "intermediate 2": ["N -2.208 -1.739 3.138", "Hf -1.198 0.005 1.855", "N -1.769 -1.490 -0.048", "N 0.517 -1.633 1.942", "N -0.209 1.089 0.148", "Hf 1.619 0.463 -1.135", "N 1.798 2.890 -1.285", "N 0.071 1.025 -2.927", "N 0.833 -1.452 -1.682", "O 2.639 -0.648 0.303", "O 2.810 0.817 0.538", "O -3.095 0.750 1.608", "O -0.480 0.959 3.298", "O 3.089 0.575 -2.584", "H -2.580 -2.504 2.568", "H -1.573 -2.169 3.816", "H -2.020 -2.457 0.173", "H -0.932 -1.525 -0.664", "H 0.268 -2.549 1.562", "H 0.840 -1.795 2.898", "H 1.338 -1.300 1.396", "H 0.919 3.400 -1.161", "H 2.432 3.237 -0.560", "H 0.450 0.701 -3.821", "H -0.979 1.273 -0.504", "H 1.175 -2.327 -1.283", "H 0.391 -1.678 -2.574", "H -2.538 -1.117 -0.610", "H -0.836 0.562 -2.818", "H -3.448 1.413 2.215", "H 0.014 2.010 0.538", "H 2.185 3.203 -2.178", "H -0.131 2.021 -3.050", "H 3.607 1.365 -2.786", "H -2.999 -1.373 3.676"], "saddle 3": ["N 1.880 -0.516 -2.502", "Hf -0.386 -0.693 -1.373", "N -0.663 -2.168 -3.275", "N -0.968 0.770 -3.175", "N 0.373 0.923 -0.249", "Hf -0.072 0.382 2.923", "N 2.042 1.395 2.659", "N -2.166 -0.291 2.125", "N -0.796 2.310 2.381", "O -0.896 -0.097 4.742", "O 0.495 0.440 4.896", "O -2.150 -0.759 -0.719", "O 0.473 -2.324 -0.402", "O 0.670 -1.357 2.202", "H 1.982 0.289 -3.125", "H 2.144 -1.337 -3.054", "H -1.643 -2.235 -3.565", "H -0.368 -3.121 -3.043", "H -1.242 1.682 -2.798", "H -0.216 0.954 -3.845", "H -1.766 0.437 -3.724", "H 2.305 1.517 1.678", "H 2.781 0.834 3.093", "H -2.909 0.377 2.344", "H 1.332 -2.675 -0.672", "H -0.237 3.161 2.314", "H 1.322 1.285 -0.350", "H -0.135 -1.900 -4.111", "H -2.445 -1.178 2.550", "H -1.746 2.542 2.091", "H -0.157 1.604 0.299", "H 2.090 2.321 3.093", "H -2.178 -0.439 1.091", "H 0.645 -1.722 1.289", "H 2.605 -0.413 -1.787"], "the products' complex": ["N 3.531 -1.098 -1.015", "Hf 1.617 -0.974 0.442", "N 1.398 1.175 -0.855", "N 3.298 0.360 1.562", "N 0.385 -1.697 -1.153", "Hf -2.537 1.055 0.233", "N -2.934 0.087 2.350", "N -2.196 0.965 -2.107", "N -2.437 -1.245 -0.252", "O -1.096 2.543 -0.012", "O -1.279 2.217 1.434", "O 2.036 -2.598 1.300", "O 0.272 -0.155 1.760", "O -4.238 1.802 0.107", "H 3.413 -1.883 -1.662", "H 4.414 -1.263 -0.524", "H 0.537 1.673 -0.575", "H 1.316 1.000 -1.859", "H 2.946 0.667 2.473", "H 4.160 -0.160 1.749", "H 3.579 1.210 1.064", "H -3.713 -0.577 2.390", "H -2.098 -0.410 2.675", "H -1.292 0.556 -2.359", "H 0.232 -1.177 -2.020", "H -1.452 -1.462 -0.545", "H -3.042 -1.527 -1.028", "H 2.166 1.842 -0.750", "H -2.199 1.913 -2.493", "H -2.656 -1.878 0.522", "H 0.336 -2.688 -1.392", "H -3.131 0.811 3.047", "H -2.908 0.440 -2.622", "H -0.107 0.745 1.714", "H 3.676 -0.269 -1.598"], "saddle 4": ["N -0.848 3.820 -1.179", "Hf -0.225 1.573 -0.697", "N -2.266 1.048 -2.075", "N 0.515 1.823 -3.025", "N 0.085 -0.649 -0.917", "Hf 0.091 -2.011 0.933", "N -0.647 -0.440 2.377", "N 1.022 -3.012 2.902", "N 2.071 -0.681 1.274", "O -1.798 -2.440 0.230", "O -1.488 -3.255 1.447", "O 1.515 1.906 -0.021", "O -1.380 1.468 0.898", "O 1.307 -3.369 -0.010", "H -0.112 4.341 -1.664", "H -1.691 3.912 -1.754", "H -2.834 1.863 -2.322", "H -2.878 0.433 -1.532", "H 1.334 2.433 -3.091", "H 0.801 0.922 -3.420", "H -0.182 2.205 -3.670", "H -1.056 0.590 1.642", "H 0.021 -0.072 3.057", "H 0.671 -3.967 3.017", "H -0.589 -1.064 -1.565", "H 1.954 0.264 0.855", "H 2.313 -0.539 2.257", "H -2.079 0.558 -2.953", "H 0.782 -2.511 3.762", "H 2.895 -1.099 0.835", "H 0.996 -0.775 -1.369", "H -1.447 -0.764 2.926", "H 2.043 -3.083 2.882", "H 2.141 -3.758 0.282", "H -1.037 4.331 -0.312"], "intermediate 3": ["N 0.569 1.646 1.533", "Hf 1.916 0.776 -0.204", "N 0.863 2.823 -1.204", "N 3.384 2.351 0.837", "N 0.152 -0.170 -1.204", "Hf -1.897 -0.685 -0.242", "N -1.519 -2.914 -1.351", "N -3.281 -2.020 1.183", "N -0.372 -1.797 1.274", "O -2.602 -0.032 -2.106", "O -3.695 -0.681 -1.316", "O 3.180 0.880 -1.817", "O 2.422 -0.743 0.769", "O -2.037 0.842 0.883", "H -0.431 1.374 1.352", "H 0.824 1.262 2.446", "H -0.149 2.856 -1.050", "H 1.233 3.711 -0.852", "H 3.318 2.362 1.859", "H 3.233 3.317 0.530", "H 4.358 2.130 0.613", "H -0.575 -3.299 -1.261", "H -1.686 -2.806 -2.355", "H -4.265 -1.788 1.027", "H -0.095 0.354 -2.048", "H -0.591 -1.541 2.240", "H 0.616 -1.528 1.126", "H 0.997 2.844 -2.219", "H -3.102 -1.862 2.178", "H -0.408 -2.819 1.241", "H 0.512 -1.063 -1.559", "H -2.155 -3.651 -1.036", "H -3.199 -3.030 1.035", "H 3.890 0.235 -1.938", "H 0.590 2.663 1.636"], "held point 1": ["N -1.047 -0.724 -1.618", "Hf 1.398 -0.938 -1.036", "N 0.847 -3.176 -1.823", "N 1.572 -0.776 -3.431", "N 1.265 1.152 -0.822", "Hf -1.565 1.621 1.727", "N 0.417 0.691 2.634", "N -0.210 3.526 2.100", "N -1.938 -0.706 1.815", "O -2.542 1.341 -0.093", "O -1.926 2.701 -0.016", "O 0.666 -1.607 0.805", "O 3.252 -1.219 -0.889", "O -2.816 2.071 3.032", "H -1.563 -1.575 -1.378", "H -1.508 0.042 -1.099", "H 0.089 -3.210 -2.510", "H 0.554 -3.774 -1.045", "H 0.685 -0.680 -3.933", "H 2.056 -1.573 -3.854", "H 2.125 0.052 -3.670", "H 0.277 0.337 3.585", "H 1.231 1.307 2.675", "H 0.619 3.536 1.498", "H 2.040 1.799 -0.674", "H -1.136 -1.206 1.392", "H -2.781 -0.976 1.302", "H 1.648 -3.642 -2.257", "H 0.128 3.623 3.062", "H -2.044 -1.068 2.766", "H 0.402 1.698 -0.823", "H 0.682 -0.123 2.050", "H -0.730 4.381 1.886", "H 1.096 -2.349 1.252", "H -1.241 -0.553 -2.607"]}, "notes_on_the_results": {"doubts": ["The highest point of the climb is the products' complex, and no saddle, so the barrier is only a rough one."]}, "run_times": ["search by a learned potential (OrbMol-v2) plus a model of solvation (35 atoms): 1,368 s on 32 vCPUs (AMD EPYC).", "convergence of saddles, with the descents to their ends, by B3LYP-D4 in C-PCM water, in PySCF, 28 runs (35 atoms): 284 to 4,736 s each on 16 vCPUs (AMD EPYC, Intel Xeon).", "relaxation of the lowest candidates by B3LYP-D4 in C-PCM water, in PySCF, 8 runs (35 atoms): 272 to 1,359 s each on 16 vCPUs (AMD EPYC, Intel Xeon).", "search by a learned potential (OrbMol-v2) plus a model of solvation, 7 runs (13 to 35 atoms): 96 to 4,877 s each on 16 vCPUs (AMD EPYC, Intel Xeon).", "vibrations by B3LYP-D4 in C-PCM water, in PySCF, 14 runs (35 atoms): 1,201 to 2,349 s each on 32 vCPUs (AMD EPYC, Intel Xeon).", "def2-TZVPD single points in PySCF, in four functionals in SMD water, and in ωB97M-V also in C-PCM and a vacuum, 22 runs (35 atoms): 950 to 1,591 s each on 8 vCPUs (AMD EPYC, Intel Xeon).", "relaxation of the lowest candidates by B3LYP-D4 in C-PCM water, in PySCF (22 atoms): 542 s on 8 vCPUs (AMD EPYC).", "vibrations by B3LYP-D4 in C-PCM water, in PySCF (22 atoms): 564 s on 16 vCPUs (AMD EPYC).", "relaxation of the lowest candidates by B3LYP-D4 in C-PCM water, in PySCF, 4 runs (4 to 13 atoms): 19 to 285 s each on 4 vCPUs (AMD EPYC, Intel Xeon).", "vibrations by B3LYP-D4 in C-PCM water, in PySCF, 4 runs (4 to 13 atoms): 13 to 375 s each on 4 vCPUs (AMD EPYC, Intel Xeon).", "search by a learned potential (OrbMol-v2) plus a model of solvation (4 atoms): 60 s on 4 vCPUs (AMD EPYC).", "def2-TZVPD single points in PySCF, in four functionals in SMD water, and in ωB97M-V also in C-PCM and a vacuum, 5 runs (4 to 22 atoms): 22 to 666 s each on 4 vCPUs (AMD EPYC, Intel Xeon)."]}